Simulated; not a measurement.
{"formula": "CoCO3", "space_group": "Cmcm", "property": "orbital make-up of the electronic states", "method": {"name": "r²SCAN+U (U = 2.3 eV on Co), with Löwdin's projections of the states", "program": "our DFT code", "known_error": "In our tests on eleven compounds of Cr to Ni, VASP's U, which acts on other orbitals than our DFT code's, gave the d states 1 to 9 points more of the valence edge, in one made the lowest empty state another band's, and moved the d states' centre up by up to 0.4 eV and the anion's p down by up to 0.6 in the five where those were compared, while another choice of orbitals often changes a share by 10 to 60% of itself."}, "notes": ["Our DFT code projects the states on free atoms' orbitals, made orthogonal by Löwdin's method, and our own script averages over energy, so counts and shares are approximate.", "A shell's centre is the mean energy of the middle 80% of its filled states, over all its element's atoms, and its marks are the means around their 10% and 90% points. Its count includes its share of the bonds, so a formally empty shell has one too.", "What a shell has below the lowest energy that is counted, as in the 2s bands of N, O and F, is left out, so its count can be short.", "Energies are from the valence-band top, and states are counted down to −12 eV. A shell may have gaps between its marks, so its centre is a mean and needn't be a level. Weight in a distant band can pull a mark far out, and the centre too.", "The U lowers the filled states of the shell that it acts on and raises the empty ones, so these figures depend on its size.", "The shares of the highest filled and the lowest empty state are means over any states that are degenerate with them. Those within 0.3 eV can differ, since a flatter band nearby can outweigh that state.", "The rest of the states lies in shells that aren't named, such as most elements' outer s, or in no orbital, as between the atoms. Most metals' empty p shells aren't projected on, so their neighbours' counts and shares take in part of that weight.", "The remaining notes are on the crystal's structure and ground state.", "In our tests on oxides, the gap in r²SCAN with a U missed measured ones by 0.5 eV on average, and was about as often too wide as too narrow.", "r²SCAN+U can choose the wrong magnetic order, or give one to a crystal that really has none."], "caution": "The crystal's structure or ground state is in some doubt; see the notes after the results.", "structure": {"cell": {"a": 3.233, "b": 8.158, "c": 7.419}, "sites": [["Co", "4a", 0, 0, 0], ["C", "4c", 0, 0.2849, 0.25], ["O", "4c", 0, 0.1285, 0.25], ["O", "8f", 0, 0.3631, 0.099]], "relaxed_in": "r²SCAN+U (U = 2.3 eV on Co)", "starting_structure": "a calculated one from the Alexandria database"}, "values": {"filled_shells": {"Co 3d": {"electrons_per_atom": 7.2, "centre_eV": -2.49, "lower_mark_eV": -5.2, "upper_mark_eV": -0.4}, "C 2p": {"electrons_per_atom": 1.4, "centre_eV": -6.86, "lower_mark_eV": -7.8, "upper_mark_eV": -4.4}, "O 2p": {"electrons_per_atom": 4.8, "centre_eV": -4.03, "lower_mark_eV": -8.2, "upper_mark_eV": -0.8}}, "shares_within_0.3_eV_of_the_valence_band_top_percent": {"Co 3d": 51, "O 2p": 47, "the rest": 1}, "shares_within_0.3_eV_of_the_conduction_band_bottom_percent": {"Co 3d": 95, "O 2p": 3, "C 2p": 1, "the rest": 2}, "shares_of_the_highest_filled_state_percent": {"Co 3d": 55, "O 2p": 44, "the rest": 2}, "shares_of_the_lowest_empty_state_percent": {"Co 3d": 94, "C 2p": 2, "O 2p": 1, "the rest": 2}}, "ground_state": {"method": "r²SCAN+U", "program": "our DFT code", "energy_above_hull_meV_per_atom": 41, "magnetic_order": "antiferromagnetic"}, "notes_on_the_results": {"notes": ["The remaining notes are on the crystal's structure and ground state.", "The crystal lies 41 meV per atom above another structure of this formula, a measured one (COD 9007713) in space group R-3c.", "The electrons with a U may settle in several states, and this is the lowest that a search found in this cell."]}, "run_times": {"this_property": ["Our DFT code, r²SCAN+U single point with density of states (10 atoms, 256 k-points, 2,592-point k-mesh for the density of states, spin-polarised): 41 s on 16 vCPUs (Intel Xeon)."]}}